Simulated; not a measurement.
{"formula": "Rh2SnP", "space_group": "P2_1/c", "property": "Mössbauer parameters", "of": {"nucleus": "119Sn"}, "method": {"name": "r²SCAN", "program": "dft", "known_error": "In our tests its isomer shifts missed 27 measured ones by 0.12 mm/s on average, and its splittings were typically a quarter off, and too large for tin(II)."}, "notes": ["The parameters are for atoms at rest. Velocities are for the γ ray of 23.87 keV. The splitting has the sign of eQVzz, for the excited level's tabulated quadrupole moment Q of −132 mb (Stone, IAEA, INDC(NDS)-0833, 2021).", "The isomer shift is against CaSnO₃ or SnO₂, from the density at the nucleus by a straight line that is fitted to the measured shifts of 27 sites. How well it ranks similar crystals hasn't been tested.", "Spin–orbit coupling is left out, which can move the gradients at and beside Sn. In our tests it moved some heavy elements' by next to nothing, and Bi's in Bi₂Se₃ by over half.", "Where the asymmetry is near 1, the signs and Vzz's axis say little."], "values": {"sites": {"Sn": {"isomer_shift_mm_per_s": 1.74, "quadrupole_splitting_mm_per_s": -1.04, "Vzz_1e21_V_per_m2": 11.1, "asymmetry": 0.9, "Vzz_axis": "at 85° to its shortest bond (to Rh)"}}}, "structure": {"cell": {"a": 7.26, "b": 6.277, "c": 5.578, "beta": 90.38}, "sites": [["Rh", "4e", 0.0907, 0.2043, 0.4987], ["Rh", "4e", 0.3182, 0.7128, 0.0075], ["Sn", "4e", 0.3857, 0.1036, 0.211], ["P", "4e", 0.1183, 0.5603, 0.3048]], "relaxed_in": "r²SCAN", "starting_structure": "a calculated one from the Alexandria database"}, "ground_state": {"method": "r²SCAN", "program": "dft", "energy_above_hull_meV_per_atom": 0, "magnetic_order": "none"}, "notes_on_the_results": {"notes": ["By Löwdin's projections, Sn's valence shell holds 1.39 s and 2.57 p electrons, of which the p orbital along the axis of Vzz holds 0.78 electrons, and the two across it 0.90 each on average. These counts move charge from anions to cations, so they compare only between sites with like neighbours, and to about 0.03 electron. In our tests an imbalance of under 0.2 electron followed the gradient poorly. In a few test crystals an s electron was worth about +3.6 mm/s of shift, and a p electron −0.4."]}, "run_times": {"this_property": ["r²SCAN single point with electric field gradients, 2 runs (16 atoms): 19 s (360 k-points) and 42 s (700 k-points) on 16 vCPUs (Intel Xeon).", "r²SCAN single point (16 atoms, 360 k-points): 38 s on 16 vCPUs (Intel Xeon).", "Together these used 26 vCPU-minutes."]}}